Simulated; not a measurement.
{"formula": "CoFeF6", "space_group": "P-1", "property": "phonon spectrum", "method": {"name": "harmonic phonons by finite displacements in r²SCAN+U", "program": "Our DFT code for the forces and phonopy 4.13 for the dynamical matrices, with our own scripts for the force constants, their interpolation and the sums", "known_error": "In our tests of r²SCAN, 11 of 136 crystals with a measured structure had an imaginary mode, and in 7 crystals whose lowest mode was at 20i to 73i cm⁻¹, VASP's lay within 9 cm⁻¹ of it. Those tests had phonopy's usual interpolation, and not this one, which hasn't been tested against measurement. It's least sure for the softest sound waves, which it can make too stiff or too soft, above all in layers, chains or molecules."}, "notes": ["The force constants are from frozen waves at 8 distinct wavevectors, on a superlattice that is at least 10 Å across.", "The LO–TO splitting is from Born charges and ε∞ found by perturbation theory in our DFT code with PBEsol+U, on the crystal as relaxed in PBEsol+U, with a U of 3.32 eV on Co and 3.5 eV on Fe, so the longitudinal modes and the highest frequency are less sure than the rest.", "The optical frequencies at Γ are without the shift of the longitudinal modes.", "The zone's boundary is listed only where a wave doubles the cell.", "The forces are those of its calculated ferrimagnetic order at 0 K.", "A negative frequency is an imaginary one.", "Wavevectors q are in the reciprocal axes of the conventional cell.", "The remaining notes are on the crystal's structure and ground state.", "In our tests on five chlorides and bromides, the gap in r²SCAN with a U was up to 1.5 eV too narrow. We have tested no fluoride, whose gap may be several eV too narrow.", "r²SCAN+U can choose the wrong magnetic order, or give one to a crystal that really has none.", "With a U, an order of the d orbitals can distort a crystal far more than it really does."], "caution": "Some of these results are doubtful; see the notes after them.", "values": {"has_imaginary_modes": true, "most_imaginary_frequency_cm-1": -107, "most_imaginary_at": "q = (1/2, 0, 0)", "highest_frequency_cm-1": 658, "optical_frequencies_at_gamma_cm-1": [86, 118, 163, 167, 171, 198, 209, 218, 221, 225, 279, 295, 309, 370, 375, 386, 439, 497, 506, 513, 624], "highest_longitudinal_frequency_at_gamma_cm-1": 658, "frequencies_at_zone_boundary_cm-1": {"q = (1/2, 0, 0)": [-107, 102, 108, 132, 133, 162, 180, 190, 211, 229, 230, 253, 278, 300, 306, 316, 329, 356, 357, 468, 485, 491, 631, 634], "q = (1/2, 1/2, 1/2)": [-106, 109, 110, 130, 131, 155, 155, 183, 189, 231, 232, 248, 279, 303, 306, 320, 334, 349, 355, 471, 485, 489, 632, 635], "q = (0, 0, 1/2)": [-98, 117, 117, 123, 155, 162, 170, 201, 210, 213, 232, 236, 239, 311, 316, 324, 340, 342, 343, 468, 477, 486, 642, 644], "q = (0, 1/2, 0)": [-83, 102, 105, 133, 144, 156, 184, 187, 204, 223, 231, 258, 280, 299, 301, 313, 322, 354, 361, 469, 476, 484, 635, 638], "q = (0, 1/2, 1/2)": [62, 71, 82, 125, 126, 160, 173, 178, 186, 206, 210, 233, 236, 239, 248, 311, 395, 399, 437, 493, 501, 507, 562, 599], "q = (1/2, 0, 1/2)": [71, 80, 120, 133, 166, 172, 177, 184, 196, 206, 221, 236, 245, 247, 300, 394, 396, 398, 433, 486, 505, 509, 552, 592], "q = (1/2, 1/2, 0)": [73, 79, 120, 132, 163, 168, 172, 189, 199, 206, 228, 236, 241, 247, 302, 390, 391, 402, 436, 485, 504, 511, 551, 595]}, "dispersion_cm-1": {"(ζ, 0, 0)": {"ζ = 0": [0, 0, 0, 86, 118, 167, 171, 173, 200, 209, 219, 223, 259, 279, 295, 309, 371, 386, 392, 439, 504, 511, 624, 639], "ζ = 1/8*": [31, 39, 41, 79, 120, 168, 170, 177, 206, 211, 221, 224, 265, 277, 297, 308, 367, 380, 389, 443, 502, 508, 626, 637], "ζ = 1/4*": [-40, 73, 76, 87, 128, 166, 173, 184, 208, 215, 227, 242, 270, 279, 300, 308, 356, 368, 380, 452, 497, 500, 630, 635], "ζ = 3/8*": [-90, 95, 100, 113, 137, 163, 177, 189, 212, 217, 237, 253, 270, 291, 306, 313, 338, 358, 367, 463, 490, 493, 631, 634], "ζ = 1/2": [-107, 102, 108, 132, 133, 162, 180, 190, 211, 229, 230, 253, 278, 300, 306, 316, 329, 356, 357, 468, 485, 491, 631, 634]}, "(0, ζ, 0)": {"ζ = 0": [0, 0, 0, 86, 118, 163, 171, 173, 199, 209, 220, 223, 259, 279, 295, 309, 375, 385, 387, 439, 497, 506, 624, 653], "ζ = 1/8*": [23, 39, 40, 86, 123, 160, 170, 182, 202, 209, 223, 226, 264, 277, 295, 308, 372, 376, 385, 444, 493, 504, 626, 651], "ζ = 1/4*": [-30, 73, 76, 96, 134, 159, 172, 183, 201, 220, 233, 238, 272, 275, 300, 308, 355, 366, 377, 455, 483, 499, 629, 647], "ζ = 3/8*": [-70, 95, 98, 118, 144, 158, 178, 186, 200, 228, 232, 252, 277, 284, 307, 312, 331, 358, 367, 467, 473, 491, 633, 641], "ζ = 1/2": [-83, 102, 105, 133, 144, 156, 184, 187, 204, 223, 231, 258, 280, 299, 301, 313, 322, 354, 361, 469, 476, 484, 635, 638]}, "(0, 0, ζ)": {"ζ = 0": [0, 0, 0, 86, 118, 163, 169, 171, 200, 209, 220, 224, 272, 279, 295, 309, 370, 376, 386, 439, 497, 512, 624, 656], "ζ = 1/8*": [27, 36, 51, 83, 122, 161, 165, 183, 199, 208, 224, 225, 276, 280, 295, 308, 366, 370, 383, 444, 493, 510, 627, 655], "ζ = 1/4*": [-32, 70, 90, 97, 129, 163, 171, 190, 195, 211, 225, 236, 267, 296, 297, 308, 351, 359, 374, 455, 482, 503, 632, 652], "ζ = 3/8*": [-81, 98, 112, 127, 134, 166, 177, 190, 204, 218, 222, 240, 253, 302, 313, 320, 334, 348, 360, 468, 472, 494, 638, 648], "ζ = 1/2": [-98, 117, 117, 123, 155, 162, 170, 201, 210, 213, 232, 236, 239, 311, 316, 324, 340, 342, 343, 468, 477, 486, 642, 644]}}, "density_of_states": {"bin_width_cm-1": 40, "percent_of_modes": [1, 3, 8, 10, 12, 13, 9, 7, 5, 7, 2, 5, 8, 0, 1, 7, 0], "percent_imaginary": 0.9}, "mean_frequency_cm-1": null, "zero_point_energy_meV_per_atom": null, "vibrational_entropy_J_per_K_mol_atoms": null, "isochoric_heat_capacity_J_per_K_mol_atoms": null}, "structure": {"cell": {"a": 5.015, "b": 5.047, "c": 5.318, "alpha": 62.34, "beta": 62.09, "gamma": 60.72}, "sites": [["Co", "1a", 0, 0, 0], ["Fe", "1h", 0.5, 0.5, 0.5], ["F", "2i", 0.1357, 0.3572, 0.7534], ["F", "2i", 0.2448, 0.8586, 0.2522], ["F", "2i", 0.3641, 0.7505, 0.7486]], "relaxed_in": "r²SCAN+U (U = 2.3 eV on Co and 2.5 eV on Fe)", "starting_structure": "a calculated one from the Open Quantum Materials Database"}, "ground_state": {"method": "r²SCAN+U", "program": "our DFT code", "energy_above_hull_meV_per_atom": 2, "magnetic_order": "ferrimagnetic"}, "notes_on_the_results": {"notes": ["For the interpolation, each force constant, apart from the dipoles' part, which is summed by Ewald's method, is shared among its pair's periodic images, with weights that fall as the seventh power of their distance, and the shares are then adjusted to meet Born and Huang's conditions of rotational invariance and zero stress. That leaves the modes at the superlattice's own wavevectors as they were calculated.", "There are imaginary modes at 4 of the 8 wavevectors that were calculated. The lowest calculated mode is 107i cm⁻¹ at q = (1/2, 0, 0). It has 91% of its kinetic energy on F. F moves furthest. So the crystal would distort at 0 K, unless zero-point motion prevents it. Heat can make such a structure stable, which harmonic phonons can't show.", "The sums over the modes don't count as values, since they need every mode to be real. With every imaginary mode, which is 0.9% of all, taken as a real one of the same size, the sums over the zone give a mean frequency of 287 cm⁻¹, a zero-point energy of 53.4 meV per atom, and at 298 K an entropy of 23.4 and a heat capacity of 20.8 J/(K·mol of atoms). The lowest gap in the spectrum runs from 513 to 551 cm⁻¹.", "Its d or f orbitals are ordered, and how its modes split depends on which of their states the search found.", "The dispersion's lines are in the reciprocal axes of the conventional cell, and run from Γ up to the wave that doubles the primitive cell. A point with * is interpolated, which is least sure for the lowest branches, and can make a real mode imaginary, or an imaginary one real. At ζ = 0 the longitudinal modes have their shift for that direction.", "The remaining notes are on the crystal's structure and ground state.", "The crystal's relaxation began in space group R-3 with 8 atoms in the primitive cell, and didn't keep that symmetry."]}, "run_times": {"this_property": ["Our DFT code, r²SCAN+U single point, 124 runs (spin-polarised): from 12 s (8 atoms, 6×6×6 k-mesh) to 1.7 min (16 atoms, 108 k-points) on 16 vCPUs, summing to 91 min.", "Our DFT code, PBEsol+U single point, 4 runs (8 atoms, spin-polarised): from 9 s (48 k-points, light settings) to 22 s (5×5×5 k-mesh) on 4 vCPUs (Intel Xeon), summing to 69 s.", "Our DFT code, PBEsol+U search for the lowest filling of the orbitals, 2 runs (8 atoms, 3×3×3 k-mesh, spin-polarised, light settings): 15 to 70 s each on 4 vCPUs (Intel Xeon).", "Our DFT code, PBEsol+U relaxation, 2 runs (8 atoms, spin-polarised): 27 s (392 k-points, 2 steps) and 42 s (5×5×5 k-mesh, 18 steps) on 16 vCPUs (Intel Xeon).", "Our DFT code, PBEsol+U single point with band energies, 2 runs (8 atoms, 392 k-points, spin-polarised): 15 s (bands at 262 k-points) and 20 s (bands at 37 k-points) on 16 vCPUs (Intel Xeon).", "Our DFT code, PBEsol+U DFPT permittivity and Born charges with their ground state (8 atoms, 168 k-points, further k-points of its own for the field's response, spin-polarised): 94 s on 16 vCPUs (Intel Xeon).", "phonopy, phonon spectrum and thermal properties from given force constants (8 atoms): 5 s on 4 vCPUs (Intel Xeon).", "phonopy, phonon spectrum and thermal properties from given force constants (8 atoms): 22 s on 1 vCPU (Intel Xeon).", "phonopy, phonon density of states from given force constants (8 atoms): 9 s on 1 vCPU (Intel Xeon).", "phonopy, phonon dispersion from given force constants (8 atoms): 1 s on 1 vCPU (Intel Xeon).", "Together these used 25 vCPU-hours."]}}